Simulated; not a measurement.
{"formula": "CaMgSi", "space_group": "Pnma", "property": "self-trapping of a carrier as a small polaron", "of": {"carrier": "electron"}, "method": {"name": "r²SCAN supercell at one k-point, searched from several distortions in PBEsol, with the carrier's self-interaction avoided by taking its energy from an orbital of the distorted, neutral cell and its forces from a run with a twentieth of it", "program": "VASP 6.6.1, with our DFT code for the permittivities", "known_error": "In 34 cases in oxides and halides, of which only three were free holes, it agreed with measurement on whether a carrier traps itself."}, "notes": ["A starting distortion around a single atom was calculated for Ca and Mg, and for no other element."], "caution": "The crystal's structure or ground state is in some doubt; see the notes after the results.", "values": {"trapping_energy_eV": 0.0}, "structure": {"cell": {"a": 7.473, "b": 4.426, "c": 8.272}, "sites": [["Ca", "4c", 0.0189, 0.25, 0.1811], ["Mg", "4c", 0.1435, 0.25, 0.5639], ["Si", "4c", 0.271, 0.25, 0.8861]], "relaxed_in": "r²SCAN", "starting_structure": "a measured one from the Crystallography Open Database"}, "ground_state": {"method": "r²SCAN", "program": "our DFT code", "energy_above_hull_meV_per_atom": 0, "magnetic_order": "none"}, "notes_on_the_results": {"notes": ["The supercell has 48 atoms, and its images lie 11.1 Å apart. In that cell, at one mean-value k-point, away from Γ, VASP relaxed three starting distortions with PBEsol, in which none bound the electron, and then the likeliest of them with r²SCAN. In r²SCAN, at that k-point, the undistorted cell's lowest empty orbital is 62% on Ca, 25% on Mg and 13% on Si, counting only what lies within spheres about the atoms, which would miss much of it if it is s-like.", "No self-trapped electron was found. From the likeliest starting structure it spread too far to count as localised in both functionals, even when the forces that it exerts on the atoms were artificially increased. So the trapping energy is given as 0. A large polaron, wider than the cell, isn't ruled out.", "The remaining notes are on the crystal's structure and ground state.", "Learned potentials relaxed some other structures of this formula and put them higher, and DFT didn't calculate them, so one may still be lower.", "In r²SCAN, a gap as narrow as this crystal's is often half the real one, or less."]}, "run_times": {"this_property": ["Our DFT code, r²SCAN single point (12 atoms, 45 k-points): 5 s on 4 vCPUs (AMD EPYC).", "Our DFT code, r²SCAN DFPT permittivity and Born charges with their ground state (12 atoms, 45 k-points): 84 s on 16 vCPUs (AMD EPYC).", "Our DFT code, r²SCAN DFPT Γ-point phonons with their ground state (12 atoms, 45 k-points): 5.2 min on 16 vCPUs (AMD EPYC)."]}}